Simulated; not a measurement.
{"formula": "Na2PbThSe4", "space_group": "P2/m", "property": "refractive index and optical absorption", "method": {"name": "r²SCAN+rVV10 by independent particles, moved to HSE06's gap, without excitons, local fields, phonons or spin–orbit coupling", "program": "dft", "known_error": "In our tests on 54 crystals with direct gaps over 1.2 eV, it missed the refractive index measured below the gap by 3% on average, while Abbe numbers were about a quarter too high, and absorption near the edge was often only half the measured."}, "notes": ["If p, d or f levels of Pb form a band edge, spin–orbit coupling mixes them, which can brighten a weak or forbidden transition, though not one that parity forbids, and can shrink the spread between polarisations.", "The onsets share the error of HSE06's gap. In our tests on 150 semiconductors to which it gave 1 to 4 eV, HSE06 missed the measured gap by 0.3 eV on average, and was up to about 1 eV too narrow in ionic ones.", "Coordinates of k are in the reciprocal axes of the conventional cell."], "caution": "The crystal's structure or ground state is in some doubt; see the notes after the results.", "values": {"refractive_index_at_long_wavelengths": 2.6, "electronic_permittivity": 6.73, "refractive_index_at_589_nm": 2.83, "refractive_index_at_589_nm_by_polarisation": {"nearly perpendicular to the bc plane": 2.64, "along b": 2.89, "at 3° from c": 2.95}, "birefringence_at_long_wavelengths": 0.227, "birefringence_at_589_nm": 0.311, "abbe_number": null, "onset_of_direct_absorption_at_1_per_μm_eV": 3.01, "onset_above_band_gap_eV": 0.97, "onset_of_direct_absorption_at_10_per_μm_eV": 3.31, "direct_absorption_at_589_nm_per_μm": 0, "efficiency_of_an_ideal_solar_cell_0.5_μm_thick_by_direct_absorption_percent": 4.8}, "structure": {"cell": {"a": 7.249, "b": 4.296, "c": 7.488, "beta": 109.42}, "sites": [["Na", "1a", 0, 0, 0], ["Na", "1f", 0, 0.5, 0.5], ["Pb", "1e", 0.5, 0.5, 0], ["Th", "1g", 0.5, 0, 0.5], ["Se", "2m", 0.2571, 0, 0.736], ["Se", "2n", 0.2603, 0.5, 0.2653]], "relaxed_in": "r²SCAN+rVV10", "starting_structure": "a calculated one from the Alexandria database"}, "ground_state": {"method": "r²SCAN+rVV10", "program": "dft", "energy_above_hull_meV_per_atom": 17, "magnetic_order": "none"}, "notes_on_the_results": {"notes": ["Every transition is moved up by 0.28 eV, which makes the least direct gap 2.32 eV, as in HSE06. The band gap in HSE06 is 2.04 eV, and without phonons nothing is absorbed between the two.", "The transition across r²SCAN+rVV10's least direct gap, at the zone-boundary point k = (0.5, 0, −0.5), is forbidden or nearly so: its Kane energy 2|p|²/m is under 0.01 eV. The first transition at that point whose mean Kane energy is 1 eV or more lies 1.33 eV higher.", "Direct absorption that is under 1 per μm, but can still matter in a thick piece, begins at the least direct gap of 2.32 eV.", "Some polarisation reaches 1 per μm at 2.98 eV, and at 3.15 eV all of them do, a spread of 0.18 eV. The first polarisation lies at 41° from c and the last at 16° from a, 85° apart.", "Up to 9 eV, the mean ε₂, smoothed by 0.1 eV, has peaks of 13 at 4.2 eV and 5.5 at 7.3 eV.", "The mean index rises by 0.2215 from 656 to 486 nm, for an Abbe number of 8.3, which doesn't count, since the crystal absorbs at or near those wavelengths.", "Sunlight (AM1.5G) offers 13.7 mA/cm² above the band gap of 2.04 eV, of which a film 500 nm thick on a mirror, with no reflection at its front, absorbs 3.1 by direct transitions. With only the radiative loss of a perfect absorber with that gap, a film's efficiency would be 4.8%.", "The remaining notes are on the crystal's structure and ground state.", "Spin–orbit coupling narrows the gap in r²SCAN+rVV10 little, if at all. In our tests on such compounds of Pb, Bi or Po, that gap was typically 20 to 30% narrower than HSE06's, which may itself be too wide."]}, "run_times": {"this_property": ["HSE06 single point with band energies (8 atoms, 48 k-points, bands at 4 k-points): 23 s on 16 vCPUs (Intel Xeon).", "r²SCAN+rVV10 single point with independent-particle optics (8 atoms, 80 k-points, 106 bands, k·p interpolation between the k-points): 73 s on 4 vCPUs (Intel Xeon).", "r²SCAN+rVV10 single point with independent-particle optics (8 atoms, 80 k-points, 1 k-point for the optics, 28 empty bands): 32 s on 4 vCPUs (Intel Xeon).", "Together these used 13 vCPU-minutes."]}}